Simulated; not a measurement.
{"material": "amorphous SiO₂/largely crystalline HfO₂ with an oxide layer of 50% Tl and 50% Y", "family": "dipole layers between amorphous silica and largely crystalline hafnia", "design": {"dopant": "Y", "codopant": "Tl", "share": 50}, "added_cations_1e14_per_cm2": {"Tl": 3.63, "Y": 3.63}, "method": "Learned potentials made this structure. NEP89 quenched the two films, and PET-MAD relaxed them, and then, with every mass set to 25 u, melted the middle of the stack at 5000 K, held it at 3200 K for 4.5 ps, cooled it to 1400 K in 9 ps and then to 100 K, and relaxed it. r²SCAN at 500 eV (PAW, Γ point, dipole correction) then relaxed it for up to 12 steps, towards 0.12 eV/Å. Atoms tagged 0 stayed where the potentials put them, and those tagged 2 moved as one body. The undoped stacks' and crystalline oxides' values were calculated beforehand in the DFT code, with the same PAW files. A threshold shift is the vacuum step of a blank, which is the same stack with a layer of HfO₂, less this stack's.", "check_against_measurements": "This method missed its check: for six elements, differences between mean shifts were 0.32 V off, where 0.25 was allowed and predicting no change gives 0.44. That supports a large change's direction, and not its size. The other quantities are unchecked. No measured shift was compared for Tl. Measured with Y alone, in other stacks: −0.14 V for 0.1 nm of its oxide, and −0.22 V for 0.7 nm (Zheng et al., IEEE Transactions on Electron Devices, 2022).", "limits": "There is no silicon channel, gate metal or fixed charge, and the layer was put at the interface by hand. The potentials have no explicit long-range electrostatics. PET-MAD's energies favour large dipoles more than r²SCAN's do, so it probably exaggerates differences between layers. The slab's free faces can set its gap. The melt's height is fixed by an assumed volume for each oxide, which the added thickness mostly repeats.", "note": "This is one small glass. Its step scatters from glass to glass by 0.6 to 1.2 V, depending on the layer, so only the mean of many is a prediction. A state's shares are as the DFT code divides it among the atoms, and another division would give other shares.", "zero_of_the_shifts": "The blank only adds HfO₂ to HfO₂, which should shift nothing, yet its vacuum step lies 0.26 ± 0.05 V from that of the stack with no layer, for an unknown cause. So the zero of these shifts is unsure by about that much, and those from the blank were mostly more negative than the measured ones.", "threshold_shift_of_all_cells_V": {"mean": -0.823, "standard_error": 0.08, "cells": 124, "mean_from_the_stack_with_no_layer": -0.56}, "r2SCAN": {"vacuum_step_hafnia_less_silica_eV": 0.293, "slab_gap_eV": 3.045, "highest_filled_state_shares": {"O": 0.95, "Si": 0.0, "Hf": 0.04, "Y": 0.0, "Tl": 0.0}, "lowest_empty_state_shares": {"O": 0.32, "Si": 0.03, "Hf": 0.02, "Y": 0.02, "Tl": 0.62}, "threshold_shift_V": -2.134, "largest_force_left_eV_per_angstrom": 0.674, "dopants": {"Tl": {"effective_coordination_number": 3.03, "oxygen_bond_angstrom": 2.611, "share_of_its_oxygens_on_Si": 0.75, "share_of_its_oxygens_on_Hf": 0.42}, "Y": {"effective_coordination_number": 4.82, "oxygen_bond_angstrom": 2.245, "share_of_its_oxygens_on_Si": 0.53, "share_of_its_oxygens_on_Hf": 0.53}}, "Si_O_Si_bridges": 43, "oxygens_on_one_Si": 10, "O_O_bonds": 0}, "structure_from_the_learned_potentials": {"cell_angstrom": [10.5, 10.5, 30.0], "elements": "O Si O Si O O Si Si O Si O Si O O O O Si O O O O Si Si O O O Si O O O O O Si O O O O Si O O O O Si O O Si Si Si O O O Si O O Si O O O O O O Si Si O O O O O Si Si Si Si O Hf O O Hf O O O Hf Hf O O O Hf O Hf O Hf O O Hf O O O O Hf O O O O O Hf Hf O O Hf Hf O O Hf Hf O Hf O O Hf O O O O O O O O Hf O Hf O Hf O O O O O O Hf O O O Hf Hf Hf Y Tl O O Tl Y Y Tl O O Y Tl O O O O", "tags": "0011100001111100010101111001100101010111011010111111001101100000000000111122222221121211112122221211111121212222222221211112222111221212111121111111111111111111", "positions_angstrom": [[10.264, 2.8, 5.75], [2.263, 7.018, 7.294], [3.751, 5.261, 12.987], [7.078, 0.02, 12.574], [4.189, 6.721, 10.928], [3.798, 2.827, 8.539], [10.419, 5.594, 7.79], [8.931, 3.667, 6.259], [3.517, 6.931, 6.291], [4.766, 5.39, 11.726], [6.215, 2.165, 9.654], [4.653, 2.673, 9.917], [8.324, 4.103, 11.889], [4.277, 1.147, 10.502], [2.628, 7.058, 8.875], [5.298, 7.05, 8.115], [6.586, 6.3, 8.707], [0.376, 10.189, 13.678], [7.691, 7.498, 8.772], [8.695, 6.588, 11.092], [1.378, 5.684, 7.111], [0.664, 0.899, 12.69], [2.128, 2.678, 14.395], [9.129, 2.349, 10.175], [8.151, 9.426, 13.016], [4.754, 1.205, 6.598], [3.985, 2.627, 6.935], [6.488, 10.165, 11.058], [10.102, 2.154, 12.603], [5.816, 10.239, 8.569], [1.142, 0.468, 6.38], [4.043, 6.959, 16.258], [9.658, 3.0, 8.82], [2.053, 1.68, 13.085], [2.437, 2.69, 6.387], [2.946, 7.958, 18.44], [10.167, 6.987, 8.566], [7.551, 5.435, 11.416], [4.57, 3.97, 10.894], [3.596, 2.54, 15.067], [7.506, 3.908, 5.473], [1.841, 8.323, 10.895], [5.769, 0.581, 9.957], [3.308, 9.922, 7.69], [5.879, 0.237, 13.635], [5.055, 7.336, 6.528], [0.79, 9.449, 10.278], [9.062, 7.462, 9.689], [6.624, 5.463, 10.08], [7.635, 1.572, 12.295], [9.784, 8.753, 10.384], [3.155, 8.256, 16.839], [1.452, 8.335, 6.786], [1.031, 9.946, 8.787], [2.62, 6.93, 10.458], [1.656, 4.204, 13.825], [5.306, 8.948, 6.304], [1.898, 5.598, 11.135], [6.257, 5.618, 12.418], [5.923, 6.235, 5.662], [10.247, 4.506, 8.972], [1.723, 9.815, 7.365], [6.281, 4.722, 6.234], [6.855, 5.044, 7.723], [4.933, 3.802, 6.306], [8.547, 2.899, 7.642], [9.44, 5.187, 6.569], [0.447, 2.175, 8.235], [0.943, 2.064, 6.665], [4.836, 10.209, 7.263], [2.128, 5.413, 12.771], [8.79, 2.533, 11.741], [5.438, 5.593, 18.847], [2.236, 1.422, 20.397], [0.581, 6.49, 24.464], [0.575, 8.932, 24.526], [9.33, 2.544, 24.103], [2.326, 6.539, 22.505], [4.076, 6.489, 24.462], [2.327, 1.292, 22.521], [2.326, 7.785, 24.094], [5.856, 6.688, 17.142], [0.321, 5.099, 17.016], [9.327, 9.264, 22.712], [8.999, 8.097, 18.616], [5.829, 2.544, 24.103], [7.629, 2.643, 20.54], [0.491, 4.382, 18.972], [7.182, 7.73, 16.2], [2.34, 6.848, 20.351], [5.824, 6.543, 22.505], [0.586, 5.43, 20.815], [0.58, 5.127, 22.987], [2.327, 4.01, 22.706], [7.578, 8.932, 24.527], [0.578, 3.689, 24.522], [5.775, 3.048, 18.837], [9.327, 7.788, 24.096], [2.649, 2.852, 18.376], [3.991, 9.675, 16.841], [7.565, 7.964, 20.703], [8.946, 0.378, 18.717], [4.01, 2.636, 20.679], [9.472, 7.049, 20.416], [4.077, 10.378, 23.003], [0.559, 0.31, 20.907], [9.33, 6.54, 22.509], [7.536, 4.176, 19.109], [7.579, 10.38, 23.006], [5.829, 4.014, 22.708], [7.579, 1.247, 24.48], [2.328, 2.542, 24.104], [0.577, 10.379, 23.004], [9.331, 4.01, 22.704], [7.581, 5.126, 22.985], [0.581, 1.245, 24.48], [4.076, 8.93, 24.524], [9.397, 1.517, 20.261], [4.079, 1.244, 24.479], [5.91, 8.112, 18.65], [4.075, 5.398, 20.919], [9.274, 5.564, 19.06], [9.252, 3.1, 18.628], [5.829, 9.268, 22.716], [7.581, 3.689, 24.518], [5.828, 1.296, 22.521], [5.827, 7.786, 24.094], [9.927, 7.066, 15.083], [7.624, 9.461, 19.243], [4.11, 0.141, 20.889], [4.077, 5.126, 22.987], [2.326, 9.265, 22.713], [7.337, 5.332, 20.782], [9.328, 1.291, 22.523], [4.111, 7.983, 20.641], [7.576, 6.492, 24.458], [2.585, 0.226, 18.812], [4.011, 4.091, 19.314], [0.713, 7.946, 20.371], [2.359, 5.364, 18.943], [4.077, 3.687, 24.52], [5.861, 1.596, 20.412], [4.178, 9.481, 19.208], [5.822, 6.82, 20.473], [2.794, 1.309, 16.917], [5.913, 2.821, 14.419], [5.862, 0.175, 18.926], [1.809, 8.263, 16.004], [9.244, 2.3, 16.269], [9.981, 8.278, 13.384], [9.01, 6.618, 17.005], [6.806, 10.077, 15.968], [0.831, 0.256, 11.197], [1.447, 6.728, 13.36], [1.391, 6.207, 15.545], [3.672, 9.742, 13.237], [7.587, 0.141, 20.905], [7.296, 5.191, 17.188], [0.678, 2.717, 20.183], [1.178, 2.144, 15.593]]}, "structure_after_r2SCAN": {"cell_angstrom": [10.5, 10.5, 30.0], "elements": "O Si O Si O O Si Si O Si O Si O O O O Si O O O O Si Si O O O Si O O O O O Si O O O O Si O O O O Si O O Si Si Si O O O Si O O Si O O O O O O Si Si O O O O O Si Si Si Si O Hf O O Hf O O O Hf Hf O O O Hf O Hf O Hf O O Hf O O O O Hf O O O O O Hf Hf O O Hf Hf O O Hf Hf O Hf O O Hf O O O O O O O O Hf O Hf O Hf O O O O O O Hf O O O Hf Hf Hf Y Tl O O Tl Y Y Tl O O Y Tl O O O O", "tags": "0011100001111100010101111001100101010111011010111111001101100000000000111122222221121211112122221211111121212222222221211112222111221212111121111111111111111111", "positions_angstrom": [[10.264, 2.8, 5.75], [2.263, 7.018, 7.294], [3.598, 5.418, 13.001], [6.982, 0.17, 12.589], [4.158, 6.773, 10.917], [3.798, 2.827, 8.539], [10.419, 5.594, 7.79], [8.931, 3.667, 6.259], [3.517, 6.931, 6.291], [4.651, 5.443, 11.755], [6.184, 2.205, 9.638], [4.625, 2.697, 9.942], [8.277, 4.183, 11.892], [4.267, 1.166, 10.498], [2.628, 7.058, 8.875], [5.298, 7.05, 8.115], [6.586, 6.3, 8.707], [0.617, 10.32, 13.654], [7.691, 7.498, 8.772], [8.627, 6.632, 11.077], [1.378, 5.684, 7.111], [0.653, 1.042, 12.627], [1.841, 2.947, 14.245], [9.084, 2.401, 10.178], [8.164, 9.734, 13.124], [4.754, 1.205, 6.598], [3.985, 2.627, 6.935], [6.521, 10.228, 11.05], [9.95, 2.152, 12.614], [5.816, 10.239, 8.569], [1.142, 0.468, 6.38], [2.791, 7.259, 16.306], [9.658, 3.0, 8.82], [1.972, 1.985, 12.918], [2.437, 2.69, 6.387], [1.591, 8.486, 18.36], [10.167, 6.987, 8.566], [7.48, 5.496, 11.436], [4.484, 3.998, 10.93], [3.224, 2.911, 15.091], [7.506, 3.908, 5.473], [1.941, 8.51, 10.876], [5.759, 0.611, 9.954], [3.308, 9.922, 7.69], [5.72, 0.301, 13.58], [5.055, 7.336, 6.528], [0.777, 9.53, 10.297], [9.063, 7.477, 9.7], [6.587, 5.472, 10.076], [7.444, 1.743, 12.275], [9.81, 8.76, 10.379], [1.833, 8.588, 16.753], [1.452, 8.335, 6.786], [1.031, 9.946, 8.787], [2.608, 7.068, 10.462], [1.352, 4.466, 13.731], [5.306, 8.948, 6.304], [1.764, 5.875, 11.215], [6.157, 5.662, 12.414], [5.923, 6.235, 5.662], [10.247, 4.506, 8.972], [1.723, 9.815, 7.365], [6.281, 4.722, 6.234], [6.855, 5.044, 7.723], [4.933, 3.802, 6.306], [8.547, 2.899, 7.642], [9.44, 5.187, 6.569], [0.447, 2.175, 8.235], [0.943, 2.064, 6.665], [4.836, 10.209, 7.263], [1.969, 5.71, 12.85], [8.684, 2.604, 11.738], [4.3, 6.071, 18.761], [1.002, 1.876, 20.31], [-0.686, 7.062, 24.354], [-0.691, 9.504, 24.415], [8.063, 3.116, 23.992], [1.059, 7.111, 22.395], [2.809, 7.061, 24.352], [1.06, 1.864, 22.411], [1.06, 8.357, 23.984], [4.704, 7.141, 17.022], [-0.901, 5.254, 16.93], [8.06, 9.836, 22.602], [7.607, 8.504, 18.357], [4.562, 3.116, 23.993], [6.338, 3.194, 20.474], [-0.735, 4.857, 18.917], [6.016, 8.019, 15.884], [1.033, 7.387, 20.248], [4.557, 7.115, 22.394], [-0.688, 5.954, 20.716], [-0.687, 5.698, 22.877], [1.06, 4.582, 22.596], [6.311, 9.504, 24.417], [-0.689, 4.26, 24.411], [4.529, 3.53, 18.724], [8.06, 8.36, 23.985], [1.549, 3.488, 18.074], [2.665, 9.992, 16.603], [6.294, 8.545, 20.564], [7.76, 0.863, 18.63], [2.726, 3.164, 20.536], [8.144, 7.527, 20.258], [2.811, 10.95, 22.893], [-0.699, 0.828, 20.796], [8.063, 7.112, 22.398], [6.287, 4.692, 19.027], [6.312, 10.952, 22.895], [4.562, 4.586, 22.598], [6.312, 1.818, 24.37], [1.061, 3.114, 23.993], [-0.689, 10.95, 22.894], [8.064, 4.582, 22.594], [6.314, 5.698, 22.874], [-0.686, 1.817, 24.37], [2.809, 9.502, 24.413], [8.124, 2.036, 20.202], [2.812, 1.816, 24.368], [4.652, 8.605, 18.472], [2.824, 5.956, 20.791], [8.061, 6.045, 18.871], [7.984, 3.559, 18.617], [4.562, 9.84, 22.606], [6.314, 4.261, 24.408], [4.561, 1.868, 22.411], [4.56, 8.358, 23.984], [9.098, 6.884, 14.835], [6.365, 9.966, 19.074], [2.867, 0.65, 20.766], [2.81, 5.698, 22.876], [1.06, 9.836, 22.602], [6.17, 5.933, 20.664], [8.062, 1.863, 22.412], [2.855, 8.51, 20.511], [6.309, 7.063, 24.348], [1.439, 0.79, 18.661], [2.784, 4.624, 19.195], [-0.628, 8.446, 20.21], [1.087, 5.905, 18.828], [2.81, 4.259, 24.409], [4.6, 2.104, 20.296], [2.924, 9.958, 19.084], [4.562, 7.358, 20.367], [2.116, 1.832, 16.852], [5.524, 3.023, 14.288], [4.583, 0.686, 18.757], [0.5, 8.33, 15.899], [8.426, 2.263, 16.597], [9.884, 8.523, 13.677], [7.898, 6.9, 16.733], [6.12, 10.313, 15.837], [0.75, 0.385, 11.136], [1.279, 6.981, 13.527], [0.496, 6.102, 15.611], [3.25, 9.566, 13.717], [6.316, 0.694, 20.751], [6.101, 5.618, 17.058], [-0.503, 3.191, 20.03], [0.745, 2.421, 15.295]]}, "run_times": ["melt and quench of 2 cells with the learned potential PET-MAD, 64 runs (160 atoms): 2,143 to 5,660 s each on 4 vCPUs (AMD EPYC, Intel Xeon).", "r²SCAN relaxation, 124 runs (160 atoms): 97 to 1,588 s each on 16 vCPUs (AMD EPYC, Intel Xeon).", "HSE06 single point, 4 runs (160 atoms): 531 to 1,010 s each on 16 vCPUs (AMD EPYC, Intel Xeon)."]}